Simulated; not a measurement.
{"formula": "Ca2CuFeO3S", "space_group": "P4/nmm", "property": "orbital make-up of the electronic states", "method": {"name": "r²SCAN, with Löwdin's projections of the states", "program": "our DFT code", "known_error": "In our tests on 61 crystals, our DFT code and VASP agreed within 0.05 eV on a centre and 1 point on a share nine times in ten, but another choice of orbitals often changes a share by 10 to 60% of itself, and typically moves a centre by 0.1 eV, or by 0.3 for an early metal's d and 0.7 for a metal's p."}, "notes": ["Our DFT code projects the states on free atoms' orbitals, made orthogonal by Löwdin's method, and our own script averages over energy, so counts and shares are approximate.", "A shell's centre is the mean energy of the middle 80% of its filled states, over all its element's atoms, and its marks are the means around their 10% and 90% points. Its count includes its share of the bonds, so a formally empty shell has one too.", "What a shell has below the lowest energy that is counted, as in the 2s bands of N, O and F, is left out, so its count can be short.", "Energies are from the valence-band top, and states are counted down to −12 eV. A shell may have gaps between its marks, so its centre is a mean and needn't be a level. Weight in a distant band can pull a mark far out, and the centre too.", "The shares of the highest filled and the lowest empty state are means over any states that are degenerate with them. Those within 0.3 eV can differ, since a flatter band nearby can outweigh that state.", "The rest of the states lies in shells that aren't named, such as most elements' outer s, or in no orbital, as between the atoms. Most metals' empty p shells aren't projected on, so their neighbours' counts and shares take in part of that weight.", "The empty d shell of Ca is projected on for the shares, and not for the counts.", "The d shell of Ca is wide enough to take in part of the neighbours' states, so its weight in the filled states can be too high.", "The remaining notes are on the crystal's structure and ground state.", "r²SCAN can choose the wrong magnetic order, or give one to a crystal that really has none."], "caution": "The crystal's structure or ground state is in some doubt; see the notes after the results.", "values": {"filled_shells": {"Cu 3d": {"electrons_per_atom": 9.8, "centre_eV": -2.09, "lower_mark_eV": -4.0, "upper_mark_eV": -0.7}, "Fe 3d": {"electrons_per_atom": 5.9, "centre_eV": -4.86, "lower_mark_eV": -6.8, "upper_mark_eV": -1.6}, "O 2p": {"electrons_per_atom": 5.3, "centre_eV": -4.11, "lower_mark_eV": -6.5, "upper_mark_eV": -2.2}, "S 3p": {"electrons_per_atom": 5.2, "centre_eV": -3.88, "lower_mark_eV": -5.9, "upper_mark_eV": -0.6}}, "shares_within_0.3_eV_of_the_valence_band_top_percent": {"Cu 3d": 47, "S 3p": 46, "Ca 3d": 3, "O 2p": 1, "the rest": 2}, "shares_within_0.3_eV_of_the_conduction_band_bottom_percent": {"Fe 3d": 82, "O 2p": 13, "Ca 3d": 3, "the rest": 2}, "shares_of_the_highest_filled_state_percent": {"S 3p": 51, "Cu 3d": 45, "Ca 3d": 2, "O 2p": 1, "the rest": 1}, "shares_of_the_lowest_empty_state_percent": {"Fe 3d": 80, "O 2p": 13, "Ca 3d": 5, "the rest": 1}}, "structure": {"origin_choice": 2, "cell": {"a": 3.8, "c": 14.951}, "sites": [["Ca", "2c", 0.25, 0.25, 0.1894], ["Ca", "2c", 0.25, 0.25, 0.4137], ["Cu", "2a", 0.75, 0.25, 0], ["Fe", "2c", 0.25, 0.25, 0.6893], ["O", "2c", 0.25, 0.25, 0.5629], ["O", "4f", 0.75, 0.25, 0.2877], ["S", "2c", 0.25, 0.25, 0.9027]], "relaxed_in": "r²SCAN", "starting_structure": "a calculated one from the Materials Project"}, "ground_state": {"method": "r²SCAN", "program": "our DFT code", "energy_above_hull_meV_per_atom": 15, "magnetic_order": "antiferromagnetic"}, "notes_on_the_results": {"notes": ["The remaining notes are on the crystal's structure and ground state.", "Without a U, the gap in r²SCAN of a compound with moments on an open d shell can be several times too narrow."]}, "run_times": {"this_property": ["Our DFT code, r²SCAN single point with density of states, 2 runs (32 atoms, 75 k-points, 484-point k-mesh for the density of states, spin-polarised): 50 to 62 s each on 16 vCPUs (AMD EPYC).", "Of these, the runs added for the analysis of the shells (methods run: r²SCAN) used 17 vCPU-minutes.", "Of these, the runs added for the analysis of the band edges (methods run: r²SCAN) used 13 vCPU-minutes.", "A calculation may also rest on runs that weren't added for it."]}}